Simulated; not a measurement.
{"subject": "Segregation of S in place of Ru to the coincidence interface of RuAl(110) with N-terminated TiN(111)", "series": ["Guests in place of Ru at the coincidence interface of RuAl(110) with N-terminated TiN(111), in which the guest changes", "S in place of Ru at the interfaces of RuAl (CsCl type), in which the other material or the faces that meet changes"], "method": "Plane-wave PAW r²SCAN, at a cutoff of 510 eV, with no spin–orbit coupling, zero-point energy or entropy. The periodic cell has 303 sites and one guest for every 1.64 nm² of the interface, 8.9 Å from its images. Its size is fixed, and its second interface, whose atoms are held, is 12.1 Å away across the RuAl. The learned potential PET-MAD proposed forms at the interface from 104 starts. r²SCAN relaxed 8 of those forms, mostly the likeliest to be lowest. The perfect crystal, in a cell of 128 sites, was searched likewise. Throughout, the perfect crystal included, the guest replaces one Ru atom. It may prefer another sort of site, which isn't compared here. A guest beside a vacancy wasn't tried, and a large one may lie lower there. Nor was it tried on the sites of the TiN or inside that, where it may lie lower. Relaxations ran to 0.015 eV/Å, looser than the program's default, on 3 k-points with a Gaussian smearing of 0.25 eV. Each energy is a single point on 18 k-points, at a smearing of 0.15 eV, with a search for lower electronic states, extrapolated to no smearing. In those the program solves a few k-points and interpolates to the rest, which isn't its default, and the search's trials take a coarser mesh. The other cells' meshes are about as dense. The other methods are such single points on r²SCAN's lowest structures, scaled to their own volume of RuAl: PBEsol (480 eV, lengths × 0.9975) and RPBE (480 eV, lengths × 1.0131). Neighbours are an element's atoms up to 1.25 times as far as its nearest. A segregation energy is a form's energy less that of the guest's lowest form in the perfect crystal, so a negative one means that the interface binds it. Whether the guest would dissolve or precipitate isn't tested.", "known_errors": "In our tests on 6 cases at interfaces, twice the area moved the lowest segregation energy by 0.04 eV on average (8% of the mean size, and at most 0.11 eV), and the change in the work of separation by 0.07 eV on average (8% of the mean size, and at most 0.18 eV). Harder searches on other potentials found a form over 0.05 eV lower, in the bulk or at the interface, in none of 20 random cases, and on the faces in 4 of 20. None of those tests had a compound wire or SiO2. ", "lab_check": "Too few measurements could be compared to pass or fail our segregation energies at interfaces. Against the only one, a loosely measured enthalpy at Al's interface with Al₂O₃, r²SCAN bound the guest too weakly, by 57% of the measured size.", "clean_interface": {"method": "r²SCAN", "surface_cells_of_wire_and_partner": [13, 21], "angle_between_their_shortest_lattice_vectors_deg": 11.3, "wire_strain_percent": 0, "partner_principal_strains_percent": [1.7, -1.2], "wire_thickness_A": 12.1, "partner_thickness_A": 8.9, "wire_atoms_in_a_full_layer": 26, "wire_atoms_added_at_the_interface": 0, "wires_outer_layers": [{"atoms": 26, "spacing_from_the_partners_first_layer_A": 1.68}], "pairs_across_the_interface": {"Al-N": {"shortest_A": 1.88, "within_2.3_A": {"pairs_per_nm2": 9.2, "mean_A": 2.01}}, "Al-Ti": {"shortest_A": 2.77, "within_3.37_A": {"pairs_per_nm2": 12.8, "mean_A": 3.13}}, "Ru-N": {"shortest_A": 1.94, "within_2.6_A": {"pairs_per_nm2": 14.1, "mean_A": 2.15}}, "Ru-Ti": {"shortest_A": 2.65, "within_3.67_A": {"pairs_per_nm2": 20.2, "mean_A": 3.22}}}, "work_of_separation_J_m2": 2.64, "work_of_parting_one_layer_within_the_wire_J_m2": 4.56, "found_by": "learned potentials' searches over translations and the number of the wire's formula units, with the lowest forms relaxed in r²SCAN. The orientation and termination were chosen, and the interface was kept sharp."}, "in_the_perfect_crystal": [{"form": "in place of Ru", "r²SCAN": {"site_without_the_guest": {"neighbours": "8 Al at a mean 2.58 Å and 6 Ru at a mean 2.98 Å", "Voronoi_volume_A3": 13.3}, "guest_off_that_site_A": 0.57, "guest_to_neighbours_A": {"Al": [2.34, 2.62, 2.62, 2.62, 2.91, 2.91, 2.92], "Ru": [2.57, 2.58, 2.58]}, "guest_Voronoi_volume_A3": 14.4, "largest_move_of_the_host_A": 0.32, "guest_Bader_charge_e": -1.23}}], "at_the_interface": [{"form": "in place of Ru, 1.4 Å from the plane", "such_places_per_nm2": 0.61, "r²SCAN": {"site_without_the_guest": {"neighbours": "3 N at a mean 2.25 Å and 6 Al at a mean 2.67 Å", "Voronoi_volume_A3": 12.2}, "guest_off_that_site_A": 0.86, "guest_to_neighbours_A": {"Al": [2.27, 2.54, 2.6, 2.6, 2.76], "Ru": [2.43, 2.44, 2.5], "N": [2.67, 2.97, 3.14]}, "guest_Voronoi_volume_A3": 12.9, "largest_move_of_the_host_A": 0.36, "guest_Bader_charge_e": -1.18, "segregation_energy_eV": -1.61}}, {"form": "in place of Ru, 1.4 Å from the plane", "such_places_per_nm2": 0.61, "r²SCAN": {"site_without_the_guest": {"neighbours": "2 N at a mean 2.10 Å, 6 Al at a mean 2.64 Å and 1 Ti at a mean 2.74 Å", "Voronoi_volume_A3": 12.1}, "guest_off_that_site_A": 0.75, "guest_to_neighbours_A": {"Al": [2.27, 2.56, 2.59, 2.66, 2.79], "Ru": [2.39, 2.46, 2.5], "N": [2.66, 2.92, 3.32]}, "guest_Voronoi_volume_A3": 12.9, "largest_move_of_the_host_A": 0.33, "guest_Bader_charge_e": -1.15, "segregation_energy_eV": -1.47}}, {"form": "in place of Ru, 1.4 Å from the plane", "such_places_per_nm2": 0.61, "r²SCAN": {"site_without_the_guest": {"neighbours": "2 N at a mean 2.25 Å and 6 Al at a mean 2.61 Å", "Voronoi_volume_A3": 12.8}, "guest_off_that_site_A": 0.73, "guest_to_neighbours_A": {"Al": [2.29, 2.5, 2.57, 2.63, 2.71], "Ru": [2.43, 2.49, 2.88], "N": [2.64, 3.12, 3.28]}, "guest_Voronoi_volume_A3": 13.6, "largest_move_of_the_host_A": 0.35, "guest_Bader_charge_e": -1.27, "segregation_energy_eV": -1.42}}, {"form": "in place of Ru, 1.4 Å from the plane", "such_places_per_nm2": 0.61, "r²SCAN": {"site_without_the_guest": {"neighbours": "2 N at a mean 2.16 Å, 6 Al at a mean 2.64 Å and 3 Ti at a mean 3.11 Å", "Voronoi_volume_A3": 12.4}, "guest_off_that_site_A": 0.88, "guest_to_neighbours_A": {"Al": [2.26, 2.54, 2.57, 2.58], "Ru": [2.45, 2.45, 2.64], "N": [2.77, 3.0, 3.01]}, "guest_Voronoi_volume_A3": 13.2, "largest_move_of_the_host_A": 0.39, "guest_Bader_charge_e": -1.21, "segregation_energy_eV": -1.41}}, {"form": "in place of Ru, 0.9 Å from the plane", "such_places_per_nm2": 0.61, "r²SCAN": {"site_without_the_guest": {"neighbours": "1 N at a mean 1.98 Å and 6 Al at a mean 2.59 Å", "Voronoi_volume_A3": 12.8}, "guest_off_that_site_A": 0.59, "guest_to_neighbours_A": {"Al": [2.3, 2.54, 2.58, 2.61, 2.79], "Ru": [2.46, 2.52, 2.68], "N": [2.55]}, "guest_Voronoi_volume_A3": 13.6, "largest_move_of_the_host_A": 0.31, "guest_Bader_charge_e": -1.2, "segregation_energy_eV": -1.31}}, {"form": "in place of Ru, 1.4 Å from the plane", "such_places_per_nm2": 0.61, "r²SCAN": {"site_without_the_guest": {"neighbours": "2 N at a mean 2.21 Å, 6 Al at a mean 2.60 Å and 1 Ti at a mean 2.78 Å", "Voronoi_volume_A3": 12.4}, "guest_off_that_site_A": 0.77, "guest_to_neighbours_A": {"Al": [2.26, 2.52, 2.56, 2.59], "Ru": [2.47, 2.5, 2.63], "N": [2.69, 3.03, 3.12]}, "guest_Voronoi_volume_A3": 13.3, "largest_move_of_the_host_A": 0.4, "guest_Bader_charge_e": -1.23, "segregation_energy_eV": -1.28}}, {"form": "in place of Ru, 1.5 Å from the plane (the tightest site)", "such_places_per_nm2": 0.61, "r²SCAN": {"site_without_the_guest": {"neighbours": "3 N at a mean 2.24 Å, 6 Al at a mean 2.63 Å, 1 Ti at a mean 2.65 Å and 4 Ru at a mean 3.00 Å", "Voronoi_volume_A3": 11.9}, "guest_off_that_site_A": 0.79, "guest_to_neighbours_A": {"Al": [2.32, 2.34, 2.51, 2.66, 2.75, 2.81], "Ru": [2.41, 2.42], "N": [2.78, 2.93, 2.98], "Ti": [3.18]}, "guest_Voronoi_volume_A3": 12.9, "largest_move_of_the_host_A": 0.33, "guest_Bader_charge_e": -1.38, "segregation_energy_eV": -1.08}}, {"form": "in place of Ru, 2.3 Å from the plane (the roomiest site)", "such_places_per_nm2": 0.61, "r²SCAN": {"site_without_the_guest": {"neighbours": "8 Al at a mean 2.59 Å and 6 Ru at a mean 2.97 Å", "Voronoi_volume_A3": 13.3}, "guest_off_that_site_A": 0.71, "guest_to_neighbours_A": {"Al": [2.33, 2.54, 2.59, 2.67], "Ru": [2.39, 2.42, 2.47]}, "guest_Voronoi_volume_A3": 14.0, "largest_move_of_the_host_A": 0.43, "guest_Bader_charge_e": -1.16, "segregation_energy_eV": -0.09}}], "lowest_form": {"segregation_energy_eV": {"r²SCAN": -1.61, "PBEsol": -1.43, "RPBE": -1.48}, "agreement": "The methods agree on the sign. In r²SCAN, PBEsol and RPBE the interface binds the guest. They span 0.18 eV, or 11% of the largest."}, "cohesion": {"method": "The cell is parted between its two materials by 13 Å of vacuum, with a dipole correction, and relaxed. The change in the work of separation is the guest's energy on the faces less that in its lowest form at the interface (Rice and Wang's measure), so a positive one strengthens it and a negative one embrittles it. This is ideal brittle parting, with no plasticity, and it matters only as far as the guest gathers there. r²SCAN relaxed 1 of the potential's forms on the faces. The two materials stay joined at the cell's second interface.", "lab_check": "This sort missed its lab check, of the sign of a guest's effect on adhesion. With the guest in the lowest form that counted on either face, r²SCAN (in some cases r²SCAN+rVV10) had the right sign in 12 of 13 cases where it lowers a measured adhesion, and in 6 of 11 where it raises one (3 of 11 before we found values on oxides' faces unsound, and stopped counting them). With the guest kept on the wire's face those were 9 of 13 and 9 of 11. Most of the measurements are loose, and a bare face can be far more reactive than a real one.", "doubts": ["Some of these results are doubtful; see the notes after them."], "with_the_guest_on_the_face_of_the_wire": {"form": "1.4 Å beyond the outermost plane of the face of RuAl, with one Ru site left empty 1.9 Å away", "r²SCAN": {"site_without_the_guest": {"neighbours": "6 Al at a mean 2.58 Å and 4 Ru at a mean 2.98 Å"}, "guest_off_that_site_A": 1.95, "guest_to_neighbours_A": {"Ru": [2.27], "Al": [2.43, 2.51]}, "largest_move_of_the_host_A": 0.21, "guest_Bader_charge_e": -1.13, "change_in_work_function_eV": 0.07, "segregation_energy_eV": -2.83}, "change_in_work_of_separation_eV_per_guest": {"r²SCAN": -1.22, "PBEsol": -1.25, "RPBE": -1.25}, "at_this_coverage": {"r²SCAN": {"J_m2": -0.12, "percent_of_the_clean_work": -4.5}}, "agreement": "The methods agree on the sign. In r²SCAN, PBEsol and RPBE it lowers the work of this parting, which may not be the easiest. They span 0.03 eV, or 2% of the largest."}, "with_the_guest_on_the_face_of_the_other_material": "No form there counted, so there's no value, though that parting may be the easier one.", "notes_on_the_results": {"doubts": ["In r²SCAN, on the faces, the cell without the guest is magnetic, which may be an artefact."]}}, "structure": {"about": "The lowest form at the interface, relaxed in r²SCAN, in Å, from the guest outwards. The interface is normal to z.", "cell": [[-2.983, 8.436, 0.0], [-17.896, -4.218, 0.0], [0.043, -0.632, 20.997]], "atoms": "S 0.00 0.00 0.00; Al -1.34 0.02 -1.83; Ru -2.33 0.00 0.68; Ru 0.33 -1.98 -1.38; Ru 0.30 2.00 -1.48; Al 1.99 0.00 -1.58; Al -1.18 -2.24 0.61; Al -1.19 2.24 0.61; N -1.22 -0.11 2.38; Al 1.82 2.01 0.51; Al 1.92 -2.15 0.75; N 1.86 -0.77 2.19; N 0.76 2.18 2.13; Ti 0.15 -1.19 3.32; Ru 3.46 0.03 0.87; N -0.19 -2.84 2.22; Ru 0.37 0.02 -3.63; Ru -2.64 -2.07 -1.48; Ru -2.66 2.12 -1.41; Ti -0.82 1.59 3.35; Ti 2.16 0.96 3.22; Ru 3.31 -2.10 -1.38; N -2.18 2.74 2.24; Ru 0.41 4.11 0.60; Ru 3.34 2.11 -1.45; Ru 0.37 -4.20 0.66; Al -1.15 -2.08 -3.61; Al -1.19 2.14 -3.61; Ti -2.83 -0.62 3.33; Al -4.16 0.03 -1.51; Al 1.85 -2.10 -3.56; N -3.18 -2.42 2.20; Al 1.84 2.12 -3.60; Al -1.16 -4.19 -1.47; N 0.51 0.45 4.56; Al -4.09 -2.07 0.52; N -4.08 0.58 2.09; Ru -2.74 0.03 -3.72; Al -1.17 4.24 -1.47; Al -4.17 2.10 0.69; N 3.85 1.58 2.25; Al 1.80 4.19 -1.55; Ru 3.36 0.01 -3.63; N 2.83 -3.38 2.30; Ti 3.15 -1.82 3.43; Ru -2.66 -4.19 0.67; Al 4.83 0.00 -1.49; Ti -1.86 -3.47 3.30; N -1.49 -1.79 4.59; Ti 1.15 3.85 3.32; Ti 1.15 -4.00 3.29; Al 4.82 2.15 0.57; Al 4.84 -2.17 0.51; N -2.50 1.02 4.60; Ru 3.28 4.20 0.53; N 1.50 -2.36 4.60; Ru 0.33 -4.16 -3.56; N 4.90 -1.29 2.21; Ru 0.32 4.22 -3.58; Ti -3.80 2.18 3.41; N -0.50 3.27 4.58; N 2.83 4.34 2.41; Ru -5.68 -0.06 0.74; N 3.50 -0.13 4.57; Al -1.15 0.04 -5.73; N 2.48 2.63 4.61; Al -4.15 2.17 -3.57; Al -4.17 -2.09 -3.60; Ti -1.19 -0.09 5.81; Al 1.84 0.04 -5.74; Ru 0.35 -2.08 -5.69; Al -4.11 -4.20 -1.55; Ru 0.32 2.15 -5.70; Ti 5.15 0.39 3.25; Ru -2.64 -4.18 -3.59; Ti 1.82 -0.68 5.80; Ru -5.60 2.11 -1.41; Ru -5.62 -2.08 -1.47; Ti 0.85 2.10 5.76; Ti 4.17 3.23 3.35; Ru 6.31 0.04 0.65; Al 4.81 -2.12 -3.57; Al 4.84 2.13 -3.58; N -5.10 3.18 2.32; Ru 3.33 4.22 -3.61; Ti -0.13 -2.91 5.80; N -0.49 -4.57 4.60; N -4.47 -1.19 4.60; Ti -4.84 -2.87 3.34; Ru -2.67 -2.07 -5.69; Al 4.86 4.23 -1.56; Ru -2.66 2.16 -5.70; Ru -5.63 0.03 -3.61; Ti -5.78 -0.05 3.39; Ti -2.16 2.69 5.79; N -6.16 -1.70 2.23; Ru 6.32 -2.12 -1.47; Ru 6.35 2.13 -1.44; Ru 3.33 -2.09 -5.70; Ru 3.32 2.14 -5.69; Ti -3.14 -2.31 5.81; Ru -5.56 -4.24 0.56; N -3.47 -4.00 4.62; N 0.17 -1.24 7.00; Ti 3.83 1.50 5.81; N 4.50 -2.97 4.65; Al -4.21 0.04 -5.78; Al -1.14 -4.17 -5.72; Ti -4.15 0.51 5.83; N -0.83 1.56 6.99; Al -1.16 4.25 -5.72; Ru 6.30 0.01 -3.61; Al -7.11 0.01 -1.54; N 6.82 1.04 2.34; N 5.82 3.68 2.42; N -5.14 -4.59 2.42; Al 1.81 4.24 -5.72; N -5.47 1.62 4.63; Ti 2.82 -3.51 5.82; N 2.16 0.99 6.99; Al -7.07 -2.14 0.56; Ti 6.15 -2.44 3.41; Al -7.13 2.11 0.49; N 5.49 2.04 4.68; Al 4.83 0.03 -5.75; N -7.12 1.07 2.13; Ru 6.28 4.21 0.57; N -2.80 -0.63 7.02; Ti 4.83 -1.30 5.85; Ti 2.82 4.34 5.88; Ru 0.32 0.04 -7.85; Ru -5.62 -4.19 -3.64; Al 7.76 0.00 -1.53; N 3.16 -1.86 7.04; N 6.48 -0.75 4.64; N -1.81 -3.44 7.02; N 1.18 3.78 7.01; Ti -2.15 -5.14 5.83; Al -1.19 -2.05 -7.71; Ti -6.79 2.77 3.37; N 4.49 4.84 4.68; Al 7.81 -2.10 0.54; Al 7.85 2.10 0.72; N 1.16 -4.04 7.00; Al -1.21 2.16 -7.80; Al -4.14 -4.18 -5.72; Al -7.09 2.14 -3.59; Al 1.80 2.15 -7.75; Al -7.13 -2.09 -3.60; Ru -2.68 0.06 -7.82; Al 1.87 -2.06 -7.79; N -3.80 2.15 7.04; Ti 0.50 0.43 8.27; Ru -5.63 2.16 -5.71; Ru -5.66 -2.08 -5.74; Ti 7.16 2.61 3.47; Al -7.09 -4.20 -1.60; Ru 6.33 4.23 -3.62; N 7.83 -1.99 2.43; Ru 3.33 0.04 -7.86; Ru -8.56 -0.02 0.63; Al 4.81 4.25 -5.71; Ti -6.11 -1.70 5.86; N -6.44 -3.40 4.66; Ti -1.43 -1.79 8.39; N 5.15 0.36 7.05; Ti 8.11 -0.22 3.24; Ti -2.48 1.03 8.33; Ru 6.30 -2.09 -5.71; N -7.43 -0.56 4.63; Ru 6.32 2.14 -5.71; N 4.18 3.20 7.07; Ti -7.79 -2.24 3.46; Ti -0.51 3.21 8.21; Al 7.80 -2.10 -3.60; Al 7.81 2.13 -3.60; Ti 6.16 5.39 3.41; Ti 1.52 -2.39 8.43; Ru 0.35 -4.14 -7.88; Ru 0.30 4.26 -7.89; Ru -8.59 2.12 -1.51; Ti 3.48 -0.17 8.28; N -4.79 -2.84 7.06; Ru -8.62 -2.12 -1.45; Ti -5.12 -4.53 5.87; Ti 6.83 0.89 5.86; Al 7.85 4.24 -1.52; Ti 2.48 2.59 8.33; Al -4.18 -2.07 -7.79; Al -4.15 2.17 -7.79; Ti 5.81 3.73 5.92; Ti -6.83 -5.06 3.29; N -5.77 -0.02 7.05; Al -7.12 0.04 -5.73; Ti -7.10 1.09 5.85; Ru -2.66 -4.17 -7.84; N -8.13 -3.86 2.41; Ru -8.60 0.02 -3.62; Al 4.83 2.15 -7.74; N -1.12 -0.05 9.32; Ti -8.76 0.56 3.35; Ru 9.38 0.02 0.51; Al 4.82 -2.08 -7.81; Ti -0.46 -4.61 8.22; N 1.80 -0.64 9.26; N -9.11 -1.16 2.31; Ti -4.44 -1.17 8.29; Ru 3.30 4.25 -7.84; N 0.83 2.14 9.27; Ru 9.30 -2.09 -1.47; Al 7.80 0.03 -5.74; N 6.14 -2.48 7.11; N -0.12 -2.98 9.27; Ru -5.67 0.06 -7.91; N 8.48 1.42 4.68; N 7.49 4.26 4.69; N -3.80 -5.65 7.09; Ti -3.41 -3.97 8.35; N -8.44 2.22 4.66; Al -1.21 0.12 -9.82; Ti 4.46 -2.99 8.39; Ru 9.28 0.03 -3.63; Ti 7.82 -1.94 5.88; N -2.13 2.75 9.37; Al 1.81 0.04 -9.86; N -3.11 -2.25 9.26; Ru 0.23 -2.05 -9.83; Ti -5.46 1.64 8.28; Al -7.13 -4.19 -5.74; Ru 6.33 0.01 -7.88; Ru 0.37 2.20 -9.88; N 3.83 1.49 9.26; Ti 5.49 1.98 8.36; Al -10.05 2.09 0.50; N 7.16 2.56 7.09; N -4.11 0.52 9.56; N 2.82 -3.66 9.34; Ru -2.71 -2.00 -9.89; N -10.12 1.64 2.36; Ru -8.61 2.14 -5.70; Ru -5.65 -4.20 -7.85; Ru -8.60 -2.08 -5.74; Ti 6.49 -0.79 8.28; Ru -2.72 2.21 -9.96; Al 7.82 4.25 -5.73; Ru 3.37 2.15 -9.84; N 4.71 -1.31 9.43; N 9.47 -1.37 4.68; Al -4.15 0.07 -9.82; Ti 4.46 4.84 8.45; Ru 3.37 -2.06 -9.97; N 2.81 4.27 9.43; N -7.77 -2.26 7.08; Al -7.10 2.16 -7.78; Ti -8.11 -3.93 5.88; Al -1.22 -4.12 -9.87; N 8.14 -0.26 7.09; Al -7.12 -2.07 -7.86; N 6.15 5.38 7.13; Ti -9.08 -1.08 5.89; Al 1.85 4.25 -9.90; Al -10.10 2.13 -3.61; Ru 6.33 4.28 -7.83; Al 4.84 0.08 -9.83; N -2.10 -5.15 9.45; Al -1.20 4.32 -10.05; N -6.77 -5.05 7.10; Ti -6.39 -3.37 8.39; Ru 9.28 -2.08 -5.72; Ti -7.43 -0.58 8.27; Al 7.78 -2.08 -7.81; Al 7.83 2.15 -7.81; N -8.76 0.58 7.10; N -6.14 -1.60 9.37; Al -4.17 -4.13 -9.83; N 6.81 0.81 9.35; N -5.07 -4.43 9.47; Ru -8.59 0.08 -7.88; Ru -5.65 -2.09 -9.99; Al 4.84 4.22 -9.79; Ru -5.64 2.24 -10.07; Ti -10.05 1.69 5.87; N 5.86 3.72 9.51; Ru 6.30 2.17 -9.87; N -7.12 1.00 9.56; Ti 7.47 4.21 8.34; Ti 8.48 1.39 8.40; Ti -8.42 2.24 8.31; Ru 6.38 -2.14 -10.07; Ru 9.28 0.01 -7.90; Al -7.08 0.06 -9.99; N 7.81 -1.84 9.55; Al 7.79 0.09 -9.93; Ti 9.50 -1.38 8.34; Al -7.18 -4.12 -9.90; Al -10.11 2.15 -7.80; N -8.05 -3.97 9.45; N -9.10 -1.12 9.46; Al 7.86 4.24 -9.84; Ru -8.65 -2.03 -9.98; Ru -8.63 2.24 -10.03; Ru 6.37 6.30 -10.13; N -10.01 1.71 9.47"}, "run_times": ["relaxations with the learned potential PET-MAD, which propose the guest's sites, 3 runs (128 to 303 atoms): 57 to 1,789 s each on 16 vCPUs (AMD EPYC, Intel Xeon).", "r²SCAN relaxation, 3 runs (128 atoms): 128 to 941 s each on 8 vCPUs (AMD EPYC, Intel Xeon).", "r²SCAN single point, with a search for lower electronic states, in the DFT code, 11 runs (128 to 303 atoms): 37 to 233 s each on one H200.", "r²SCAN single point, with a search for lower electronic states, in the DFT code (128 atoms): 35 s on one H100.", "PBEsol stresses of the perfect crystal, for its lattice, in the DFT code (2 atoms): 5 s on 16 vCPUs (AMD EPYC).", "PBEsol single point, with a search for lower electronic states, in the DFT code (128 atoms): 24 s on one H100.", "PBEsol single point, with a search for lower electronic states, in the DFT code, 5 runs (128 to 303 atoms): 22 to 68 s each on one H200.", "RPBE stresses of the perfect crystal, for its lattice, in the DFT code (2 atoms): 5 s on 16 vCPUs (AMD EPYC).", "RPBE single point, with a search for lower electronic states, in the DFT code, 2 runs (128 atoms): 23 to 24 s each on one H100.", "r²SCAN relaxation, 10 runs (303 atoms): 392 to 972 s each on 16 vCPUs (AMD EPYC, Intel Xeon).", "r²SCAN single point, with a search for lower electronic states, in the DFT code (303 atoms): 1,248 s on 32 vCPUs (AMD EPYC).", "RPBE single point, with a search for lower electronic states, in the DFT code, 4 runs (303 atoms): 35 to 70 s each on one H200.", "r²SCAN relaxation, 3 runs (303 atoms): 21 to 37 s each on one H200."]}